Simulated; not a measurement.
{"formula": "LaCuOTe", "space_group": "P4/nmm", "property": "relaxed structure and ground state", "method": {"name": "LDA", "program": "dft", "in_general": "The crystal is relaxed with density functional theory in a plane-wave PAW code, using LDA, the local density approximation, with spin. DFT starts from a learned potential's guess (PET-MAD or PET-OMat) where that lies near the starting structure, and from the starting structure too where the guess goes far. A few collinear magnetic orders are tried wherever a moment survives, and the relaxation keeps the starting symmetry unless such an order lowers it. All this is at 0 K, for perfectly ordered crystals, without zero-point energy, spin–orbit coupling, a Hubbard U or long-range dispersion forces.", "caveats": ["Spin–orbit coupling, which is left out, may narrow this gap. In our tests on 257 tellurides, pooled over methods from PBE and r²SCAN to hybrids and G₀W₀, it took 0.2 eV off the gap in the median, and up to 0.6.", "Its PAW files were made for PBE, and in tests two programs' LDA formation energies typically differed by 0.01 eV per atom, and by 0.02 in oxides."]}, "structure": {"origin_choice": 2, "cell": {"a": 4.099, "c": 9.057}, "sites": [["La", "2c", 0.25, 0.25, 0.3701], ["Cu", "2a", 0.75, 0.25, 0], ["O", "2b", 0.75, 0.25, 0.5], ["Te", "2c", 0.25, 0.25, 0.8251]], "relaxed_in": "LDA", "starting_structure": "a calculated one from the Materials Project", "before_relaxation": {"space_group": "P4/nmm", "origin_choice": 2, "cell": {"a": 4.183, "c": 9.385}, "sites": [["La", "2c", 0.25, 0.25, 0.3737], ["Cu", "2a", 0.75, 0.25, 0], ["O", "2b", 0.75, 0.25, 0.5], ["Te", "2c", 0.25, 0.25, 0.8244]]}}, "values": {"volume_Å3_per_atom": 19.02, "density_g_per_cm3": 7.55, "formation_energy_eV_per_atom": -2.014, "band_gap_eV": 0.99, "least_direct_gap_eV": 0.99, "magnetic_order": "none"}, "notes_on_the_results": {"notes": ["Relaxed LaCuOTe: space group P4/nmm, 8 atoms in the primitive cell, 19.02 Å³ per atom, 7.55 g/cm³", "Neighbours: La has 4 O at 2.36 Å and 4 Te at 3.39 Å [LaO₄Te₄ square antiprism; 1 more Te at 4.12 Å]. Cu has 4 Te at 2.59 Å and 4 Cu at 2.90 Å [CuTe₄ tetrahedron, angles 105 to 112°]. O has 4 La at 2.36 Å. Te has 4 Cu at 2.59 Å and 4 La at 3.39 Å. The shortest La–La distance is 3.73 Å and La–Cu 3.93 Å.", "Formation energy: −2.014 eV per atom, from double hcp La (space group P6_3/mmc), fcc Cu (space group Fm-3m), O₂ molecules and trigonal Te (space group P3_121).", "Magnetism: no moments survive from a start with parallel spins.", "Band gap (LDA): 0.99 eV, direct, at Γ. Spin–orbit coupling, which is left out, may narrow this gap. In our tests on 257 tellurides, pooled over methods from PBE and r²SCAN to hybrids and G₀W₀, it took 0.2 eV off the gap in the median, and up to 0.6."]}, "run_times": {"this_calculation": ["LDA single point, 2 runs (8 atoms): 6 s (64 k-points, spin-polarised) and 6 s (256 k-points) on 4 vCPUs (AMD EPYC).", "LDA relaxation, 2 runs (8 atoms): 6 s (128 k-points, 2 steps) and 7 s (64 k-points, 6 steps) on 4 vCPUs (AMD EPYC).", "LDA single point with band energies, 2 runs (8 atoms, 144 k-points): 5 s (bands at 12 k-points) and 8 s (bands at 102 k-points) on 4 vCPUs (AMD EPYC).", "Together these used 2.5 vCPU-minutes."]}}